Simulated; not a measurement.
{"series": "Interstitials at the perfect screw dislocation (glide set) in GaAs", "what_changes": "the defect", "about": "These values are gathered from the members' own records, and the series may have further members that aren't given here. A pair of members is compared in the methods that have both. The methods disagree on it if two put it in opposite orders, each by more than any stated margin, and it's otherwise too close to tell if one is within that margin. Signs are counted likewise. A percentage is null where the mean size is within the margin. Agreement between methods doesn't show that they're right.", "quantities": [{"quantity": "the binding energy at the best place found, with the Fermi level at mid-gap unless a note says otherwise, in eV (positive for attraction)", "methods_and_checks": ["Plane-wave PAW DFT, on periodic arrays of dislocations 1 to 4 nm apart. r²SCAN relaxed the structures, and the other methods are single points. This kind of calculation missed its small check against measurements. In Si, r²SCAN binds neutral O 44% and neutral B 90% more strongly than measured, and neutral Au 53% more weakly, though measurements average over sites. A weaker check of sites, mostly against images of nitride alloys, passed with 9 of 10: in eight cases in GaN, AlN and diamond (four from one experiment) r²SCAN puts the solute on the observed side of the core, as its size alone would, and in GaN it picks the dislocation that gathers more Al, but not the one that gathers more Mg. Binding energies in other hosts, and the charge levels, are unchecked."], "members": [{"member": "H", "note": "Its charge is +1 at the core and +1 in the perfect crystal.", "r²SCAN": 1.35, "HSE06": 1.39, "dielectric-dependent r²SCAN hybrid": 1.4}, {"member": "Li", "note": "Its charge is 0 at the core and +1 in the perfect crystal.", "r²SCAN": 0.67, "HSE06": 0.56, "dielectric-dependent r²SCAN hybrid": 0.69}, {"member": "Be", "note": "Its charge is 0 at the core and +2 in the perfect crystal.", "r²SCAN": 2.08, "HSE06": 2.03, "dielectric-dependent r²SCAN hybrid": 2.18}, {"member": "O", "r²SCAN": 2.21, "HSE06": 2.21, "dielectric-dependent r²SCAN hybrid": 2.27}, {"member": "F", "note": "Its charge is +1 at the core and −1 in the perfect crystal.", "r²SCAN": 1.82, "HSE06": 1.98, "dielectric-dependent r²SCAN hybrid": 1.91}, {"member": "Ni", "r²SCAN": 1.09, "HSE06": 1.16, "dielectric-dependent r²SCAN hybrid": 1.16}, {"member": "Cu", "note": "Its charge is +1 at the core and +1 in the perfect crystal. Its record lists doubts.", "r²SCAN": 0.96, "HSE06": 0.84, "dielectric-dependent r²SCAN hybrid": 1.0}, {"member": "Zn", "note": "Its charge is 0 at the core and +2 in the perfect crystal.", "r²SCAN": 2.21, "HSE06": 2.16, "dielectric-dependent r²SCAN hybrid": 2.32}], "agreement": {"margin": 0.03, "all methods": {"on_each_member's_sign": {"agree": 8, "disagree": 0}, "on_each_pair's_order": {"agree": 27, "disagree": 1}}, "HSE06 against r²SCAN": {"on_each_member's_sign": {"agree": 8, "disagree": 0}, "on_each_pair's_order": {"agree": 27, "disagree": 0, "too_close_to_tell": 1}, "mean_difference": -0.0075, "mean_absolute_difference_as_percent_of_the_mean_size": 4.8, "mean_absolute_difference_in_changes_between_members_as_percent_of_their_mean_size": 15.5}, "dielectric-dependent r²SCAN hybrid against r²SCAN": {"on_each_member's_sign": {"agree": 8, "disagree": 0}, "on_each_pair's_order": {"agree": 27, "disagree": 0, "too_close_to_tell": 1}, "mean_difference": 0.0675, "mean_absolute_difference_as_percent_of_the_mean_size": 4.4, "mean_absolute_difference_in_changes_between_members_as_percent_of_their_mean_size": 5.2}}}]}